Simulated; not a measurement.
{"formula": "MgCdO2", "space_group": "R3m", "property": "point defect", "of": {"defect": "In on Cd's site"}, "method": {"name": "HSE06 supercell at one k-point, with the atoms held where r²SCAN left them after a search in PBEsol, and corrected for its size", "program": "VASP 6.6.1, with our DFT code for the band gap and the permittivities, and pydefect 0.10.1 for the correction"}, "notes": ["Charges from +1 to −1 were calculated, in a supercell of 64 atoms whose images lie 9.6 Å apart. There, at one mean-value k-point, away from Γ, VASP relaxed ten defect structures with PBEsol, and then, with r²SCAN, the best at each charge that the defect held. A relaxation stops, often at its first step in the second functional, once it is predicted to gain under 4 meV more in the first or 8 meV in the second, and that gain is counted. One that runs out of steps may have up to 50 meV left. The size correction (after Kumagai and Oba) uses a static permittivity of 7.1 to 8.0 by axis.", "Only the nearest neighbours are listed, so longer bonds may be left out.", "A shallow level's depth isn't the hybrid's own, since the model takes its mass and permittivity from the study in r²SCAN.", "The remaining notes are on the crystal's structure and ground state.", "The gap of an oxide of Zn, Cd, In or tetravalent Sn in r²SCAN is often half the real one."], "caution": "Some of these results are doubtful; see the notes after them.", "values": {"host_band_gap_eV": 2.17, "stable_charges": [1, 0], "transition_levels": [{"charges": "+1/0", "above_valence_band_eV": 2.11, "below_conduction_band_eV": 0.06, "kind": "shallow donor"}]}, "structure": {"cell": {"a": 3.37, "c": 17.02}, "sites": [["Mg", "3a", 0, 0, 0], ["Cd", "3a", 0, 0, 0.4965], ["O", "3a", 0, 0, 0.3676], ["O", "3a", 0, 0, 0.8858]], "relaxed_in": "r²SCAN", "starting_structure": "a calculated one from the Alexandria database"}, "ground_state": {"method": "r²SCAN", "program": "our DFT code", "energy_above_hull_meV_per_atom": 153, "magnetic_order": "none"}, "notes_on_the_results": {"notes": ["VASP then ran HSE06 on two of the defect's structures and on the perfect cell, with the atoms held. Those are the states that were stable in r²SCAN or might become so, and the hybrid hasn't tested any other charge. The valence-band top is the perfect cell's highest level, moved by r²SCAN's step from its k-point to the true top, and the gap of 2.2 eV is HSE06's by our DFT code.", "As the Fermi level rises through the gap, the defect's charge goes from +1 to 0. (+1/0) is shallow: no deeper state of its electron was found, and a hydrogen-like model with a calculated band mass of 0.26 free-electron masses binds it by roughly 0.059 eV. No negative state was found to be stable in the gap.", "Counting from the valence-band top, the study from r²SCAN's energies, in the same gap, has (+1/0) shallow, about 0.059 eV from the conduction-band bottom by a hydrogen-like model.", "At a charge of +1, it has 4 O at 2.05 to 2.10 Å, where Cd had 4 O at 2.17 to 2.19 Å.", "In HSE06 some of the charge is in a band at a charge of 0, so that state is left out.", "At a charge of −1 the extra electrons spread widely from each of the search's usual starting structures that settled in PBEsol, whose conduction band lies too low. So four distorted starting structures were relaxed again at a k-point where that band lies 1.06 eV higher. None gave a settled structure with those electrons localised in the gap. A DX centre isn't ruled out.", "These further numbers aren't settled. A state at a charge of 0 isn't counted, since some of the charge is in a band. If it is counted, then by HSE06's own states, at +1 and 0, (+1/0) lies 0.33 eV inside the conduction band. The energy of so spread an electron depends on the cell. At its one k-point, the perfect crystal's lowest empty level lies 0.74 eV above the conduction-band bottom, and the electron gains up to 0.15 eV by exchange with itself.", "The remaining notes are on the crystal's structure and ground state.", "Another structure of this formula, one from OQMD in space group R-3m, lies 95 meV per atom below the crystal."], "on_the_method": {"known_error": "Twenty donors' levels were 0.13 eV from measured ones on average, but the eight deeper than 0.1 eV were 0.3 off and the worst 1.2."}}, "run_times": {"this_property": ["Our DFT code, r²SCAN single point (4 atoms, 196 k-points): 5 s on 4 vCPUs (Intel Xeon).", "Our DFT code, HSE06 single point (4 atoms, 256 k-points): 11 s on 16 vCPUs (Intel Xeon).", "Our DFT code, r²SCAN single point with band energies (4 atoms, 432 k-points, bands at 4 k-points): 5 s on 4 vCPUs (Intel Xeon).", "Our DFT code, r²SCAN DFPT Γ-point phonons, permittivity and Born charges with their ground state (4 atoms, 500 k-points, further k-points of its own for the field's response): 18 s on 16 vCPUs (Intel Xeon).", "pydefect, finite-size charge corrections, 10 runs: 2 to 4 s each on 4 vCPUs, summing to 30 s.", "Its runs, timed or not, include those on the perfect crystal, and the semilocal search for the defect's structures."]}}